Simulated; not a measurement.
{"formula": "Ca3MnP3", "space_group": "Imm2", "property": "electric field gradients and quadrupole couplings", "method": {"name": "r²SCAN", "program": "dft", "known_error": "In our tests on 74 crystals, none a known magnet or with a U, 83 quadrupole couplings lay typically 10% from the measured ones, but small ones can be far off, and in four salts with nearly degenerate d orbitals Fe's Mössbauer splittings were mostly 1.6 to 3 times too large."}, "notes": ["The gradients are for atoms at rest. Vzz is the tensor's principal value of largest size. A coupling is the size of eQVzz/h, for the isotope's tabulated quadrupole moment Q (Stone, IAEA, INDC(NDS)-0833, 2021). A site's number counts its element's sites in the structure's order.", "The gradients are those of the magnetic state, whose order, uneven filling of the orbitals or slight distortion can give a site a gradient or an asymmetry that the structure's symmetry forbids. Where it makes a site's atoms differ, the largest is given. An NQR line leaves out the hyperfine field of that order, which would split it.", "The remaining notes are on the crystal's structure and ground state.", "r²SCAN can give a metal moments that are too large, or that the real one lacks, and can choose the wrong order."], "caution": "Some of these results are doubtful; see the notes after them.", "structure": {"cell": {"a": 4.204, "b": 12.749, "c": 6.049}, "sites": [["Ca", "2a", 0, 0, 0], ["Ca", "4d", 0, 0.3049, 0.1362], ["Mn", "2b", 0, 0.5, 0.8473], ["P", "2a", 0, 0, 0.5331], ["P", "4d", 0, 0.3488, 0.6211]], "relaxed_in": "r²SCAN", "starting_structure": "a calculated one from the Open Quantum Materials Database"}, "values": {"sites": {"Ca1": {"Vzz_1e21_V_per_m2": 0.81, "asymmetry": 0.74, "isotope": "43Ca", "quadrupole_coupling_size_MHz": 0.796, "highest_NQR_line_MHz": 0.161}, "Ca2": {"Vzz_1e21_V_per_m2": 0.24, "asymmetry": 0.92, "isotope": "43Ca", "quadrupole_coupling_size_MHz": 0.233, "highest_NQR_line_MHz": 0.045}, "Mn": {"Vzz_1e21_V_per_m2": 2.23, "asymmetry": 0.83, "Vzz_axis": "along c", "isotope": "55Mn", "quadrupole_coupling_size_MHz": 17.8, "highest_NQR_line_MHz": 4.84}, "P1": {"Vzz_1e21_V_per_m2": -0.25, "asymmetry": 0.73}, "P2": {"Vzz_1e21_V_per_m2": 1.8, "asymmetry": 0.73}}}, "ground_state": {"method": "r²SCAN", "program": "dft", "energy_above_hull_meV_per_atom": 89, "magnetic_order": "ferromagnetic"}, "notes_on_the_results": {"notes": ["By Löwdin's projections, Mn's d orbitals hold 5.53 electrons, and dxy + dx²−y² − (dxz + dyz)/2 − dz² is +0.01, with z along the axis of Vzz. These counts move charge from anions to cations, so they compare only between sites with like neighbours, and to about 0.03 electron. A positive imbalance makes Vzz more positive, but uneven p orbitals, which aren't counted, often outweigh it.", "At Ca1, Ca2, P1 and P2, a coarser mesh of k-points may change the gradient by up to a quarter, or by 0.04 × 10²¹ V/m² where it is small.", "Where the asymmetry is near 1, Vzz's sign and axis say little."]}, "run_times": {"this_property": ["r²SCAN single point with electric field gradients, 2 runs (7 atoms, spin-polarised): 39 s (1,125 k-points) and 85 s (2,560 k-points) on 16 vCPUs (AMD EPYC).", "r²SCAN single point (7 atoms, 576 k-points, spin-polarised): 33 s on 16 vCPUs (AMD EPYC).", "Together these used 42 vCPU-minutes."]}}